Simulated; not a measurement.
{"formula": "K2YSbSe4", "space_group": "P2/m", "property": "Bader charges", "method": {"name": "r²SCAN+rVV10, with Bader's analysis of the density", "program": "our DFT code", "known_error": "In our tests on over 100 crystals, our DFT code's and VASP's mean charges of an element differed by 0.01 e in the median, and by about 0.3 e at most, in perchlorates, where our DFT code's match a calculation with all the electrons."}, "notes": ["Sites are numbered by element in the order of the structure's list, and are given only where an element's atoms differ by 0.05 e or more.", "A Bader charge is not an oxidation state: in a salt it's usually smaller, and in an alloy it also counts how the atoms share the space.", "Our own script averages the atoms' charges, and gives any maximum of the density on a bond between two like atoms of a non-metal or metalloid to those atoms.", "The values leave out spin–orbit coupling.", "The remaining notes are on the crystal's structure and ground state.", "The gap in r²SCAN+rVV10 is typically 20 to 30% too narrow, by our tests."], "structure": {"cell": {"a": 7.288, "b": 4.176, "c": 7.918, "beta": 107.58}, "sites": [["K", "1a", 0, 0, 0], ["K", "1e", 0.5, 0.5, 0], ["Y", "1f", 0, 0.5, 0.5], ["Sb", "1g", 0.5, 0, 0.5], ["Se", "2m", 0.2349, 0, 0.7077], ["Se", "2n", 0.2617, 0.5, 0.2911]], "relaxed_in": "r²SCAN+rVV10", "starting_structure": "a calculated one from the Alexandria database"}, "values": {"mean_charges_e": {"K": 0.79, "Y": 1.97, "Sb": 1.1, "Se": -1.16}, "charges_of_unlike_sites_e": {"Se1": -1.24, "Se2": -1.09}, "mean_basin_volumes_Å3": {"K": 21.3, "Y": 15.4, "Sb": 22.3, "Se": 37.3}}, "ground_state": {"method": "r²SCAN+rVV10", "program": "our DFT code", "energy_above_hull_meV_per_atom": 11, "magnetic_order": "none"}, "run_times": {"this_property": ["Our DFT code, r²SCAN+rVV10 single point with Bader charges (8 atoms, 168 k-points): 31 s on 4 vCPUs (Intel Xeon)."]}}